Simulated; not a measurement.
{"material": "amorphous La₀.₆Ta₀.₄O₁.₁₆N₀.₅ on 4H-SiC", "family": "amorphous insulators on GaN and silicon carbide", "design": {"channel": "4H-SiC", "host": "La", "guest": "Ta", "share": 0.4, "nitrogen": 0.3}, "what": "one periodic stack of amorphous La₀.₆Ta₀.₄O₁.₁₆N₀.₅ and 4H-SiC(0001), with two interfaces", "formula": "La21Ta14C120H24N21O47Si120", "method": "Quenched from the melt with the learned potential PET-MAD, and partly relaxed in r²SCAN with the channel's inner planes held. The barriers use this stack's line-up, HSE06 edges for the channel, and dielectric-dependent PBE0 edges for the vibrating glass. The channel is two mirrored halves, whose backs are capped with hydrogen and face each other across a gap.", "check_against_measurements": {"summary": "Barriers for holes were compared with 18 photoemission values from three groups, mostly of simple oxides on GaN. A change of insulator within one group's values was 0.63 eV off, against 1.03 eV for predicting no change, but among the metal oxides alone it was hardly better than predicting no change. Barriers for electrons failed the same check (1.6 eV off, no better than no change), and oxynitrides, the interface's own dipole and the other properties are unchecked.", "properties": {"barrier for holes": {"bar": "missed, with an error in a change of 0.63 eV, where 0.5 was allowed and predicting no change gives 1.03", "least_change_taken_as_resolved": "0.65 eV"}}, "failed": {"barrier for electrons": "an error in a change of 1.63 eV, against a bar of 0.50 and 1.60 for predicting no change"}}, "known_limit": "Against 12 measured cases on GaN and SiC, ten of this method's conduction edges were within about 0.8 eV, as often high as low. MgO's was about 3 eV too low, and that of an oxide of Al and Ti 1.5 eV too high. So a change in the barrier for electrons between insulators was no better than predicting none.", "caveats": ["By our own rule, a cell is partly crystallised if its cations' strongest Bragg peak is over half a perfect crystal's. Glassy ones have 0.15 to 0.4 of it, and some lie between.", "The hybrid's gaps of these glasses can miss those of real films by about 2 eV either way. Silica's is 9.9 eV against a measured 8.9 (Afanas'ev and Stesmans, 2000), and MgO's barriers on GaN are 2.3 eV for holes and 0.1 for electrons, against a measured 1.2 and 2.8 (Supardan and colleagues, 2019)."], "quench_ps": 13.8, "partly_crystallised": false, "strongest_bragg_peak_of_the_cations": 0.275, "barriers_ev": {"electrons": 0.467, "holes": 0.53}, "r2scan_gap_at_one_k_point_ev": 1.761, "largest_force_left_ev_angstrom": 0.052, "structure_from_learned_potential": {"lattice_angstrom": [[9.228, 5.328, 0.0], [-9.228, 5.328, 0.0], [0.0, 0.0, 45.602]], "sites_fractional": [["Si", 0.9995, 0.5006, 0.6002], ["Si", 0.1643, 0.8343, 0.6025], ["Si", 0.9956, 0.9974, 0.6005], ["Si", 0.1664, 0.3322, 0.5977], ["Si", 0.3304, 0.6654, 0.6015], ["Si", 0.3326, 0.1653, 0.6015], ["Si", 0.5003, 0.5, 0.6015], ["Si", 0.6623, 0.828, 0.603], ["Si", 0.5002, 0.0021, 0.603], ["Si", 0.6705, 0.3374, 0.6026], ["Si", 0.8298, 0.6688, 0.6006], ["Si", 0.8361, 0.1695, 0.6017], ["C", 0.1661, 0.6687, 0.5876], ["C", 0.3326, 0.999, 0.5879], ["C", 0.1661, 0.1645, 0.5868], ["C", 0.3346, 0.5013, 0.587], ["C", 0.4987, 0.8335, 0.5887], ["C", 0.4999, 0.3327, 0.5882], ["C", 0.6634, 0.6663, 0.5868], ["C", 0.8282, 0.9977, 0.5879], ["C", 0.6674, 0.1682, 0.5884], ["C", 0.8336, 0.5022, 0.5871], ["C", 0.9994, 0.8328, 0.5869], ["C", 0.9995, 0.3342, 0.5862], ["Si", 0.1666, 0.6676, 0.546], ["Si", 0.3331, 0.9996, 0.5463], ["Si", 0.1667, 0.1663, 0.5455], ["Si", 0.3336, 0.5002, 0.5456], ["Si", 0.5001, 0.8336, 0.5466], ["Si", 0.5002, 0.3332, 0.5463], ["Si", 0.666, 0.6669, 0.5458], ["Si", 0.8316, 0.999, 0.5463], ["Si", 0.6666, 0.1668, 0.5466], ["Si", 0.8331, 0.5002, 0.5459], ["Si", 0.0002, 0.8331, 0.5459], ["Si", 0.9999, 0.3333, 0.5452], ["C", 0.1667, 0.5, 0.532], ["C", 0.3333, 0.8333, 0.532], ["C", 0.1667, 1.0, 0.532], ["C", 0.3333, 0.3333, 0.532], ["C", 0.5, 0.6667, 0.532], ["C", 0.5, 0.1667, 0.532], ["C", 0.6667, 0.5, 0.532], ["C", 0.8333, 0.8333, 0.532], ["C", 0.6667, 1.0, 0.532], ["C", 0.8333, 0.3333, 0.532], ["C", 0.0, 0.6667, 0.532], ["C", 0.0, 0.1667, 0.532], ["Si", 0.1667, 0.5, 0.4905], ["Si", 0.3333, 0.8333, 0.4905], ["Si", 0.1667, 1.0, 0.4905], ["Si", 0.3333, 0.3333, 0.4905], ["Si", 0.5, 0.6667, 0.4905], ["Si", 0.5, 0.1667, 0.4905], ["Si", 0.6667, 0.5, 0.4905], ["Si", 0.8333, 0.8333, 0.4905], ["Si", 0.6667, 1.0, 0.4905], ["Si", 0.8333, 0.3333, 0.4905], ["Si", 0.0, 0.6667, 0.4905], ["Si", 0.0, 0.1667, 0.4905], ["C", 0.1667, 0.6667, 0.4767], ["C", 0.3333, 0.0, 0.4767], ["C", 0.1667, 0.1667, 0.4767], ["C", 0.3333, 0.5, 0.4767], ["C", 0.5, 0.8333, 0.4767], ["C", 0.5, 0.3333, 0.4767], ["C", 0.6667, 0.6667, 0.4767], ["C", 0.8333, 0.0, 0.4767], ["C", 0.6667, 0.1667, 0.4767], ["C", 0.8333, 0.5, 0.4767], ["C", 0.0, 0.8333, 0.4767], ["C", 0.0, 0.3333, 0.4767], ["Si", 0.1667, 0.6667, 0.4353], ["Si", 0.3333, 0.0, 0.4353], ["Si", 0.1667, 0.1667, 0.4353], ["Si", 0.3333, 0.5, 0.4353], ["Si", 0.5, 0.8333, 0.4353], ["Si", 0.5, 0.3333, 0.4353], ["Si", 0.6667, 0.6667, 0.4353], ["Si", 0.8333, 0.0, 0.4353], ["Si", 0.6667, 0.1667, 0.4353], ["Si", 0.8333, 0.5, 0.4353], ["Si", 0.0, 0.8333, 0.4353], ["Si", 0.0, 0.3333, 0.4353], ["C", 1.0, 0.5, 0.4216], ["C", 0.1667, 0.8333, 0.4216], ["C", 0.0, 0.0, 0.4216], ["C", 0.1667, 0.3333, 0.4216], ["C", 0.3333, 0.6667, 0.4216], ["C", 0.3333, 0.1667, 0.4216], ["C", 0.5, 0.5, 0.4216], ["C", 0.6667, 0.8333, 0.4216], ["C", 0.5, 1.0, 0.4216], ["C", 0.6667, 0.3333, 0.4216], ["C", 0.8333, 0.6667, 0.4216], ["C", 0.8333, 0.1667, 0.4216], ["Si", 1.0, 0.5, 0.3801], ["Si", 0.1667, 0.8333, 0.3801], ["Si", 0.0, 0.0, 0.3801], ["Si", 0.1667, 0.3333, 0.3801], ["Si", 0.3333, 0.6667, 0.3801], ["Si", 0.3333, 0.1667, 0.3801], ["Si", 0.5, 0.5, 0.3801], ["Si", 0.6667, 0.8333, 0.3801], ["Si", 0.5, 1.0, 0.3801], ["Si", 0.6667, 0.3333, 0.3801], ["Si", 0.8333, 0.6667, 0.3801], ["Si", 0.8333, 0.1667, 0.3801], ["C", 0.1667, 0.6667, 0.3663], ["C", 0.3333, 0.0, 0.3663], ["C", 0.1667, 0.1667, 0.3663], ["C", 0.3333, 0.5, 0.3663], ["C", 0.5, 0.8333, 0.3663], ["C", 0.5, 0.3333, 0.3663], ["C", 0.6667, 0.6667, 0.3663], ["C", 0.8333, 0.0, 0.3663], ["C", 0.6667, 0.1667, 0.3663], ["C", 0.8333, 0.5, 0.3663], ["C", 0.0, 0.8333, 0.3663], ["C", 0.0, 0.3333, 0.3663], ["H", 0.1667, 0.6667, 0.3428], ["H", 0.3333, 0.0, 0.3428], ["H", 0.1667, 0.1667, 0.3428], ["H", 0.3333, 0.5, 0.3428], ["H", 0.5, 0.8333, 0.3428], ["H", 0.5, 0.3333, 0.3428], ["H", 0.6667, 0.6667, 0.3428], ["H", 0.8333, 0.0, 0.3428], ["H", 0.6667, 0.1667, 0.3428], ["H", 0.8333, 0.5, 0.3428], ["H", 0.0, 0.8333, 0.3428], ["H", 0.0, 0.3333, 0.3428], ["Si", 0.0051, 0.5012, 0.9994], ["Si", 0.1638, 0.835, 0.0006], ["Si", 0.9977, 0.9995, 0.0002], ["Si", 0.1648, 0.3315, 0.0033], ["Si", 0.3354, 0.6727, 0.0007], ["Si", 0.3324, 0.1679, 0.0], ["Si", 0.5001, 0.5008, 0.9968], ["Si", 0.6665, 0.8374, 0.9989], ["Si", 0.4987, 0.9994, 0.9986], ["Si", 0.6712, 0.3374, 0.9991], ["Si", 0.835, 0.6666, 0.9992], ["Si", 0.834, 0.1701, 0.999], ["C", 0.1676, 0.6694, 0.0141], ["C", 0.3336, 0.0012, 0.0137], ["C", 0.1654, 0.1655, 0.0146], ["C", 0.3348, 0.5025, 0.0128], ["C", 0.5016, 0.836, 0.0141], ["C", 0.5013, 0.3363, 0.0126], ["C", 0.6658, 0.6675, 0.0121], ["C", 0.833, 0.0023, 0.0133], ["C", 0.6653, 0.1674, 0.0131], ["C", 0.8375, 0.5017, 0.0135], ["C", 0.9981, 0.8339, 0.0143], ["C", 0.9994, 0.3338, 0.0145], ["Si", 0.1666, 0.6673, 0.0553], ["Si", 0.3339, 0.0003, 0.055], ["Si", 0.1662, 0.1662, 0.0557], ["Si", 0.334, 0.5004, 0.055], ["Si", 0.5006, 0.8342, 0.0552], ["Si", 0.5007, 0.3343, 0.0545], ["Si", 0.6662, 0.6665, 0.0542], ["Si", 0.8329, 0.0002, 0.0549], ["Si", 0.666, 0.1666, 0.0546], ["Si", 0.8341, 0.5003, 0.0549], ["Si", 0.9994, 0.8331, 0.0553], ["Si", 0.9995, 0.3331, 0.0556], ["C", 0.1667, 0.5, 0.0689], ["C", 0.3333, 0.8333, 0.0689], ["C", 0.1667, 1.0, 0.0689], ["C", 0.3333, 0.3333, 0.0689], ["C", 0.5, 0.6667, 0.0689], ["C", 0.5, 0.1667, 0.0689], ["C", 0.6667, 0.5, 0.0689], ["C", 0.8333, 0.8333, 0.0689], ["C", 0.6667, 1.0, 0.0689], ["C", 0.8333, 0.3333, 0.0689], ["C", 0.0, 0.6667, 0.0689], ["C", 0.0, 0.1667, 0.0689], ["Si", 0.1667, 0.5, 0.1104], ["Si", 0.3333, 0.8333, 0.1104], ["Si", 0.1667, 1.0, 0.1104], ["Si", 0.3333, 0.3333, 0.1104], ["Si", 0.5, 0.6667, 0.1104], ["Si", 0.5, 0.1667, 0.1104], ["Si", 0.6667, 0.5, 0.1104], ["Si", 0.8333, 0.8333, 0.1104], ["Si", 0.6667, 1.0, 0.1104], ["Si", 0.8333, 0.3333, 0.1104], ["Si", 0.0, 0.6667, 0.1104], ["Si", 0.0, 0.1667, 0.1104], ["C", 0.1667, 0.6667, 0.1243], ["C", 0.3333, 0.0, 0.1243], ["C", 0.1667, 0.1667, 0.1243], ["C", 0.3333, 0.5, 0.1243], ["C", 0.5, 0.8333, 0.1243], ["C", 0.5, 0.3333, 0.1243], ["C", 0.6667, 0.6667, 0.1243], ["C", 0.8333, 0.0, 0.1243], ["C", 0.6667, 0.1667, 0.1243], ["C", 0.8333, 0.5, 0.1243], ["C", 0.0, 0.8333, 0.1243], ["C", 0.0, 0.3333, 0.1243], ["Si", 0.1667, 0.6667, 0.1657], ["Si", 0.3333, 0.0, 0.1657], ["Si", 0.1667, 0.1667, 0.1657], ["Si", 0.3333, 0.5, 0.1657], ["Si", 0.5, 0.8333, 0.1657], ["Si", 0.5, 0.3333, 0.1657], ["Si", 0.6667, 0.6667, 0.1657], ["Si", 0.8333, 0.0, 0.1657], ["Si", 0.6667, 0.1667, 0.1657], ["Si", 0.8333, 0.5, 0.1657], ["Si", 0.0, 0.8333, 0.1657], ["Si", 0.0, 0.3333, 0.1657], ["C", 1.0, 0.5, 0.1793], ["C", 0.1667, 0.8333, 0.1793], ["C", 0.0, 0.0, 0.1793], ["C", 0.1667, 0.3333, 0.1793], ["C", 0.3333, 0.6667, 0.1793], ["C", 0.3333, 0.1667, 0.1793], ["C", 0.5, 0.5, 0.1793], ["C", 0.6667, 0.8333, 0.1793], ["C", 0.5, 1.0, 0.1793], ["C", 0.6667, 0.3333, 0.1793], ["C", 0.8333, 0.6667, 0.1793], ["C", 0.8333, 0.1667, 0.1793], ["Si", 1.0, 0.5, 0.2209], ["Si", 0.1667, 0.8333, 0.2209], ["Si", 0.0, 0.0, 0.2209], ["Si", 0.1667, 0.3333, 0.2209], ["Si", 0.3333, 0.6667, 0.2209], ["Si", 0.3333, 0.1667, 0.2209], ["Si", 0.5, 0.5, 0.2209], ["Si", 0.6667, 0.8333, 0.2209], ["Si", 0.5, 1.0, 0.2209], ["Si", 0.6667, 0.3333, 0.2209], ["Si", 0.8333, 0.6667, 0.2209], ["Si", 0.8333, 0.1667, 0.2209], ["C", 0.1667, 0.6667, 0.2347], ["C", 0.3333, 0.0, 0.2347], ["C", 0.1667, 0.1667, 0.2347], ["C", 0.3333, 0.5, 0.2347], ["C", 0.5, 0.8333, 0.2347], ["C", 0.5, 0.3333, 0.2347], ["C", 0.6667, 0.6667, 0.2347], ["C", 0.8333, 0.0, 0.2347], ["C", 0.6667, 0.1667, 0.2347], ["C", 0.8333, 0.5, 0.2347], ["C", 0.0, 0.8333, 0.2347], ["C", 0.0, 0.3333, 0.2347], ["H", 0.1667, 0.6667, 0.2581], ["H", 0.3333, 0.0, 0.2581], ["H", 0.1667, 0.1667, 0.2581], ["H", 0.3333, 0.5, 0.2581], ["H", 0.5, 0.8333, 0.2581], ["H", 0.5, 0.3333, 0.2581], ["H", 0.6667, 0.6667, 0.2581], ["H", 0.8333, 0.0, 0.2581], ["H", 0.6667, 0.1667, 0.2581], ["H", 0.8333, 0.5, 0.2581], ["H", 0.0, 0.8333, 0.2581], ["H", 0.0, 0.3333, 0.2581], ["O", 0.4475, 0.7023, 0.7932], ["O", 0.4897, 0.4981, 0.9605], ["O", 0.7471, 0.4154, 0.8355], ["La", 0.5218, 0.2132, 0.6738], ["Ta", 0.8092, 0.2394, 0.724], ["Ta", 0.1655, 0.0163, 0.9386], ["O", 0.6682, 0.8507, 0.963], ["O", 0.1469, 0.6271, 0.6914], ["O", 0.0811, 0.8541, 0.8166], ["O", 0.9316, 0.272, 0.8191], ["O", 0.7698, 0.9764, 0.9085], ["N", 0.6644, 0.8081, 0.6986], ["O", 0.6522, 0.3691, 0.7742], ["O", 0.162, 0.1887, 0.6808], ["O", 0.436, 0.4348, 0.7661], ["N", 0.0032, 0.8721, 0.6937], ["Ta", 0.2525, 0.6255, 0.8736], ["O", 0.0231, 0.4944, 0.9643], ["La", 0.7425, 0.7351, 0.9293], ["O", 0.005, 0.2908, 0.905], ["N", 0.1611, 0.843, 0.9627], ["N", 0.0436, 0.5744, 0.8612], ["O", 0.7207, 0.5156, 0.9019], ["O", 0.2461, 0.8242, 0.7472], ["Ta", 0.6786, 0.0523, 0.9381], ["O", 0.5142, 0.5036, 0.8361], ["O", 0.6792, 0.3483, 0.638], ["N", 0.6978, 0.6537, 0.7526], ["N", 0.6597, 0.1824, 0.9122], ["O", 0.5037, 0.9936, 0.7784], ["O", 0.8095, 0.4243, 0.7241], ["O", 0.0243, 0.5836, 0.7934], ["La", 0.0795, 0.5687, 0.7409], ["O", 0.0041, 0.4974, 0.6359], ["O", 0.874, 0.9562, 0.7409], ["Ta", 0.8145, 0.7791, 0.7209], ["N", 0.7007, 0.5771, 0.6945], ["La", 0.3951, 0.2031, 0.7819], ["N", 0.2927, 0.9919, 0.6935], ["N", 0.2926, 0.9736, 0.9121], ["O", 0.4041, 0.0863, 0.824], ["Ta", 0.6638, 0.4957, 0.8591], ["La", 0.2875, 0.3195, 0.8582], ["Ta", 0.0345, 0.4743, 0.8254], ["La", 0.4951, 0.0706, 0.8706], ["O", 0.5023, 0.5066, 0.6372], ["Ta", 0.3248, 0.4871, 0.7916], ["O", 0.9743, 0.7391, 0.7421], ["N", 0.206, 0.6589, 0.9134], ["O", 0.683, 0.3511, 0.9636], ["La", 0.9821, 0.1191, 0.7851], ["O", 0.7781, 0.8927, 0.7988], ["N", 0.3105, 0.159, 0.9632], ["N", 0.0014, 0.9973, 0.6372], ["La", 0.5072, 0.2953, 0.9291], ["O", 0.9829, 0.9141, 0.909], ["O", 0.1787, 0.1862, 0.9136], ["O", 0.1617, 0.8403, 0.6392], ["N", 0.99, 0.2994, 0.7067], ["La", 0.0366, 0.8139, 0.8656], ["O", 0.0162, 0.0928, 0.8605], ["Ta", 0.1461, 0.0156, 0.6637], ["O", 0.8198, 0.6735, 0.6358], ["Ta", 0.9769, 0.1034, 0.8986], ["La", 0.8588, 0.6921, 0.7951], ["O", 0.3813, 0.8079, 0.8565], ["N", 0.1826, 0.44, 0.7638], ["La", 0.301, 0.8405, 0.803], ["La", 0.1425, 0.4205, 0.6623], ["O", 0.4961, 0.0045, 0.6389], ["Ta", 0.586, 0.6368, 0.6721], ["N", 0.7918, 0.702, 0.852], ["La", 0.6242, 0.8041, 0.8382], ["La", 0.8381, 0.0261, 0.6715], ["Ta", 0.1602, 0.9198, 0.7262], ["La", 0.6202, 0.88, 0.7572], ["O", 0.3357, 0.6811, 0.9649], ["N", 0.4766, 0.3032, 0.7205], ["N", 0.8308, 0.1796, 0.9617], ["Ta", 0.2997, 0.8309, 0.9388], ["O", 0.6544, 0.8132, 0.6396], ["O", 0.002, 0.9933, 0.9644], ["O", 0.3196, 0.6536, 0.6372], ["O", 0.6628, 0.1013, 0.6994], ["O", 0.185, 0.0796, 0.7495], ["La", 0.6889, 0.1929, 0.8048], ["La", 0.2683, 0.3327, 0.7228], ["O", 0.838, 0.6659, 0.9638], ["O", 0.3259, 0.1544, 0.6377], ["La", 0.8784, 0.4151, 0.9239], ["O", 0.242, 0.2764, 0.8062], ["N", 0.802, 0.1569, 0.7615], ["Ta", 0.643, 0.4544, 0.7377], ["N", 0.3414, 0.5189, 0.8892], ["O", 0.6501, 0.028, 0.8424], ["O", 0.8583, 0.1845, 0.637], ["La", 0.3654, 0.823, 0.6739], ["O", 0.4865, 0.3014, 0.8761], ["La", 0.9244, 0.6105, 0.6696], ["N", 0.2272, 0.5123, 0.831], ["O", 0.3968, 0.5419, 0.6895], ["N", 0.4915, 0.9811, 0.9604], ["La", 0.2432, 0.4639, 0.9368]]}, "structure_after_r2scan": {"lattice_angstrom": [[9.228, 5.328, 0.0], [-9.228, 5.328, 0.0], [0.0, 0.0, 45.602]], "sites_fractional": [["Si", 0.0002, 0.5025, 0.6001], ["Si", 0.1643, 0.8344, 0.6021], ["Si", 0.9943, 0.9948, 0.6007], ["Si", 0.1668, 0.3311, 0.5914], ["Si", 0.3305, 0.6672, 0.6015], ["Si", 0.3357, 0.1651, 0.6017], ["Si", 0.5024, 0.4993, 0.6017], ["Si", 0.6626, 0.8272, 0.6031], ["Si", 0.5003, 0.0006, 0.603], ["Si", 0.6713, 0.3364, 0.6027], ["Si", 0.8302, 0.6675, 0.6007], ["Si", 0.8359, 0.1668, 0.602], ["C", 0.1665, 0.6688, 0.5873], ["C", 0.3333, 0.999, 0.5878], ["C", 0.1668, 0.1638, 0.5871], ["C", 0.3343, 0.5004, 0.5874], ["C", 0.4991, 0.8326, 0.5885], ["C", 0.5008, 0.3325, 0.5882], ["C", 0.6638, 0.6654, 0.5868], ["C", 0.8288, 0.997, 0.5879], ["C", 0.6684, 0.1672, 0.5886], ["C", 0.8338, 0.5012, 0.587], ["C", 0.9989, 0.832, 0.5867], ["C", 0.0003, 0.334, 0.5864], ["Si", 0.1667, 0.6683, 0.546], ["Si", 0.3337, 0.9996, 0.5464], ["Si", 0.1668, 0.1651, 0.5449], ["Si", 0.3344, 0.501, 0.545], ["Si", 0.5001, 0.8339, 0.5467], ["Si", 0.5009, 0.3331, 0.5465], ["Si", 0.6665, 0.6666, 0.546], ["Si", 0.831, 0.9982, 0.5464], ["Si", 0.6664, 0.1661, 0.5468], ["Si", 0.8332, 0.5006, 0.546], ["Si", 0.9995, 0.8325, 0.5459], ["Si", 0.999, 0.3333, 0.5446], ["C", 0.1667, 0.5, 0.532], ["C", 0.3333, 0.8333, 0.532], ["C", 0.1667, 1.0, 0.532], ["C", 0.3333, 0.3333, 0.532], ["C", 0.5, 0.6667, 0.532], ["C", 0.5, 0.1667, 0.532], ["C", 0.6667, 0.5, 0.532], ["C", 0.8333, 0.8333, 0.532], ["C", 0.6667, 1.0, 0.532], ["C", 0.8333, 0.3333, 0.532], ["C", 0.0, 0.6667, 0.532], ["C", 0.0, 0.1667, 0.532], ["Si", 0.1667, 0.5, 0.4905], ["Si", 0.3333, 0.8333, 0.4905], ["Si", 0.1667, 1.0, 0.4905], ["Si", 0.3333, 0.3333, 0.4905], ["Si", 0.5, 0.6667, 0.4905], ["Si", 0.5, 0.1667, 0.4905], ["Si", 0.6667, 0.5, 0.4905], ["Si", 0.8333, 0.8333, 0.4905], ["Si", 0.6667, 1.0, 0.4905], ["Si", 0.8333, 0.3333, 0.4905], ["Si", 0.0, 0.6667, 0.4905], ["Si", 0.0, 0.1667, 0.4905], ["C", 0.1667, 0.6667, 0.4767], ["C", 0.3333, 0.0, 0.4767], ["C", 0.1667, 0.1667, 0.4767], ["C", 0.3333, 0.5, 0.4767], ["C", 0.5, 0.8333, 0.4767], ["C", 0.5, 0.3333, 0.4767], ["C", 0.6667, 0.6667, 0.4767], ["C", 0.8333, 0.0, 0.4767], ["C", 0.6667, 0.1667, 0.4767], ["C", 0.8333, 0.5, 0.4767], ["C", 0.0, 0.8333, 0.4767], ["C", 0.0, 0.3333, 0.4767], ["Si", 0.1667, 0.6667, 0.4353], ["Si", 0.3333, 0.0, 0.4353], ["Si", 0.1667, 0.1667, 0.4353], ["Si", 0.3333, 0.5, 0.4353], ["Si", 0.5, 0.8333, 0.4353], ["Si", 0.5, 0.3333, 0.4353], ["Si", 0.6667, 0.6667, 0.4353], ["Si", 0.8333, 0.0, 0.4353], ["Si", 0.6667, 0.1667, 0.4353], ["Si", 0.8333, 0.5, 0.4353], ["Si", 0.0, 0.8333, 0.4353], ["Si", 0.0, 0.3333, 0.4353], ["C", 1.0, 0.5, 0.4216], ["C", 0.1667, 0.8333, 0.4216], ["C", 0.0, 0.0, 0.4216], ["C", 0.1667, 0.3333, 0.4216], ["C", 0.3333, 0.6667, 0.4216], ["C", 0.3333, 0.1667, 0.4216], ["C", 0.5, 0.5, 0.4216], ["C", 0.6667, 0.8333, 0.4216], ["C", 0.5, 1.0, 0.4216], ["C", 0.6667, 0.3333, 0.4216], ["C", 0.8333, 0.6667, 0.4216], ["C", 0.8333, 0.1667, 0.4216], ["Si", 1.0, 0.5, 0.3801], ["Si", 0.1667, 0.8333, 0.3801], ["Si", 0.0, 0.0, 0.3801], ["Si", 0.1667, 0.3333, 0.3801], ["Si", 0.3333, 0.6667, 0.3801], ["Si", 0.3333, 0.1667, 0.3801], ["Si", 0.5, 0.5, 0.3801], ["Si", 0.6667, 0.8333, 0.3801], ["Si", 0.5, 1.0, 0.3801], ["Si", 0.6667, 0.3333, 0.3801], ["Si", 0.8333, 0.6667, 0.3801], ["Si", 0.8333, 0.1667, 0.3801], ["C", 0.1667, 0.6667, 0.3663], ["C", 0.3333, 0.0, 0.3663], ["C", 0.1667, 0.1667, 0.3663], ["C", 0.3333, 0.5, 0.3663], ["C", 0.5, 0.8333, 0.3663], ["C", 0.5, 0.3333, 0.3663], ["C", 0.6667, 0.6667, 0.3663], ["C", 0.8333, 0.0, 0.3663], ["C", 0.6667, 0.1667, 0.3663], ["C", 0.8333, 0.5, 0.3663], ["C", 0.0, 0.8333, 0.3663], ["C", 0.0, 0.3333, 0.3663], ["H", 0.1667, 0.6667, 0.3428], ["H", 0.3333, 0.0, 0.3428], ["H", 0.1667, 0.1667, 0.3428], ["H", 0.3333, 0.5, 0.3428], ["H", 0.5, 0.8333, 0.3428], ["H", 0.5, 0.3333, 0.3428], ["H", 0.6667, 0.6667, 0.3428], ["H", 0.8333, 0.0, 0.3428], ["H", 0.6667, 0.1667, 0.3428], ["H", 0.8333, 0.5, 0.3428], ["H", 0.0, 0.8333, 0.3428], ["H", 0.0, 0.3333, 0.3428], ["Si", 0.0059, 0.5016, 0.9992], ["Si", 0.1639, 0.8345, 0.0007], ["Si", 0.9962, 0.9973, 0.0004], ["Si", 0.1648, 0.331, 0.0088], ["Si", 0.3345, 0.6727, 0.0005], ["Si", 0.3336, 0.1677, 0.9997], ["Si", 0.5018, 0.4997, 0.9966], ["Si", 0.6662, 0.8351, 0.9988], ["Si", 0.499, 0.998, 0.9985], ["Si", 0.6717, 0.3367, 0.999], ["Si", 0.8353, 0.666, 0.9992], ["Si", 0.8321, 0.1668, 0.999], ["C", 0.1674, 0.6688, 0.0141], ["C", 0.334, 0.0009, 0.0135], ["C", 0.1653, 0.1645, 0.0146], ["C", 0.3342, 0.5011, 0.0123], ["C", 0.5014, 0.8342, 0.0141], ["C", 0.5018, 0.3354, 0.0125], ["C", 0.6658, 0.6663, 0.0121], ["C", 0.8325, 0.0007, 0.0134], ["C", 0.6656, 0.1667, 0.013], ["C", 0.838, 0.501, 0.0134], ["C", 0.9982, 0.8333, 0.0144], ["C", 0.9986, 0.3323, 0.0143], ["Si", 0.1664, 0.6677, 0.0551], ["Si", 0.3344, 0.0003, 0.0548], ["Si", 0.1661, 0.1652, 0.0562], ["Si", 0.3345, 0.5009, 0.0556], ["Si", 0.5005, 0.8342, 0.055], ["Si", 0.5012, 0.334, 0.0543], ["Si", 0.6665, 0.6662, 0.0541], ["Si", 0.8324, 0.9995, 0.0548], ["Si", 0.6656, 0.166, 0.0545], ["Si", 0.8344, 0.5006, 0.0546], ["Si", 0.9991, 0.8327, 0.0552], ["Si", 0.9984, 0.3327, 0.0561], ["C", 0.1667, 0.5, 0.0689], ["C", 0.3333, 0.8333, 0.0689], ["C", 0.1667, 1.0, 0.0689], ["C", 0.3333, 0.3333, 0.0689], ["C", 0.5, 0.6667, 0.0689], ["C", 0.5, 0.1667, 0.0689], ["C", 0.6667, 0.5, 0.0689], ["C", 0.8333, 0.8333, 0.0689], ["C", 0.6667, 1.0, 0.0689], ["C", 0.8333, 0.3333, 0.0689], ["C", 0.0, 0.6667, 0.0689], ["C", 0.0, 0.1667, 0.0689], ["Si", 0.1667, 0.5, 0.1104], ["Si", 0.3333, 0.8333, 0.1104], ["Si", 0.1667, 1.0, 0.1104], ["Si", 0.3333, 0.3333, 0.1104], ["Si", 0.5, 0.6667, 0.1104], ["Si", 0.5, 0.1667, 0.1104], ["Si", 0.6667, 0.5, 0.1104], ["Si", 0.8333, 0.8333, 0.1104], ["Si", 0.6667, 1.0, 0.1104], ["Si", 0.8333, 0.3333, 0.1104], ["Si", 0.0, 0.6667, 0.1104], ["Si", 0.0, 0.1667, 0.1104], ["C", 0.1667, 0.6667, 0.1243], ["C", 0.3333, 0.0, 0.1243], ["C", 0.1667, 0.1667, 0.1243], ["C", 0.3333, 0.5, 0.1243], ["C", 0.5, 0.8333, 0.1243], ["C", 0.5, 0.3333, 0.1243], ["C", 0.6667, 0.6667, 0.1243], ["C", 0.8333, 0.0, 0.1243], ["C", 0.6667, 0.1667, 0.1243], ["C", 0.8333, 0.5, 0.1243], ["C", 0.0, 0.8333, 0.1243], ["C", 0.0, 0.3333, 0.1243], ["Si", 0.1667, 0.6667, 0.1657], ["Si", 0.3333, 0.0, 0.1657], ["Si", 0.1667, 0.1667, 0.1657], ["Si", 0.3333, 0.5, 0.1657], ["Si", 0.5, 0.8333, 0.1657], ["Si", 0.5, 0.3333, 0.1657], ["Si", 0.6667, 0.6667, 0.1657], ["Si", 0.8333, 0.0, 0.1657], ["Si", 0.6667, 0.1667, 0.1657], ["Si", 0.8333, 0.5, 0.1657], ["Si", 0.0, 0.8333, 0.1657], ["Si", 0.0, 0.3333, 0.1657], ["C", 1.0, 0.5, 0.1793], ["C", 0.1667, 0.8333, 0.1793], ["C", 0.0, 0.0, 0.1793], ["C", 0.1667, 0.3333, 0.1793], ["C", 0.3333, 0.6667, 0.1793], ["C", 0.3333, 0.1667, 0.1793], ["C", 0.5, 0.5, 0.1793], ["C", 0.6667, 0.8333, 0.1793], ["C", 0.5, 1.0, 0.1793], ["C", 0.6667, 0.3333, 0.1793], ["C", 0.8333, 0.6667, 0.1793], ["C", 0.8333, 0.1667, 0.1793], ["Si", 1.0, 0.5, 0.2209], ["Si", 0.1667, 0.8333, 0.2209], ["Si", 0.0, 0.0, 0.2209], ["Si", 0.1667, 0.3333, 0.2209], ["Si", 0.3333, 0.6667, 0.2209], ["Si", 0.3333, 0.1667, 0.2209], ["Si", 0.5, 0.5, 0.2209], ["Si", 0.6667, 0.8333, 0.2209], ["Si", 0.5, 1.0, 0.2209], ["Si", 0.6667, 0.3333, 0.2209], ["Si", 0.8333, 0.6667, 0.2209], ["Si", 0.8333, 0.1667, 0.2209], ["C", 0.1667, 0.6667, 0.2347], ["C", 0.3333, 0.0, 0.2347], ["C", 0.1667, 0.1667, 0.2347], ["C", 0.3333, 0.5, 0.2347], ["C", 0.5, 0.8333, 0.2347], ["C", 0.5, 0.3333, 0.2347], ["C", 0.6667, 0.6667, 0.2347], ["C", 0.8333, 0.0, 0.2347], ["C", 0.6667, 0.1667, 0.2347], ["C", 0.8333, 0.5, 0.2347], ["C", 0.0, 0.8333, 0.2347], ["C", 0.0, 0.3333, 0.2347], ["H", 0.1667, 0.6667, 0.2581], ["H", 0.3333, 0.0, 0.2581], ["H", 0.1667, 0.1667, 0.2581], ["H", 0.3333, 0.5, 0.2581], ["H", 0.5, 0.8333, 0.2581], ["H", 0.5, 0.3333, 0.2581], ["H", 0.6667, 0.6667, 0.2581], ["H", 0.8333, 0.0, 0.2581], ["H", 0.6667, 0.1667, 0.2581], ["H", 0.8333, 0.5, 0.2581], ["H", 0.0, 0.8333, 0.2581], ["H", 0.0, 0.3333, 0.2581], ["O", 0.4567, 0.7002, 0.7923], ["O", 0.4902, 0.498, 0.9604], ["O", 0.7508, 0.4169, 0.8343], ["La", 0.5256, 0.2098, 0.6741], ["Ta", 0.81, 0.2396, 0.7235], ["Ta", 0.1656, 0.0133, 0.939], ["O", 0.6687, 0.8476, 0.9628], ["O", 0.1526, 0.6202, 0.6906], ["O", 0.0844, 0.8425, 0.8175], ["O", 0.9403, 0.2665, 0.8188], ["O", 0.7689, 0.9687, 0.9081], ["N", 0.665, 0.8077, 0.6986], ["O", 0.6627, 0.3687, 0.7735], ["O", 0.1621, 0.1825, 0.6808], ["O", 0.451, 0.4363, 0.7651], ["N", 0.0066, 0.8712, 0.6932], ["Ta", 0.2532, 0.6204, 0.8736], ["O", 0.0272, 0.4908, 0.9644], ["La", 0.7423, 0.729, 0.9288], ["O", 0.0051, 0.2844, 0.9052], ["N", 0.1618, 0.8432, 0.9628], ["N", 0.0456, 0.5598, 0.8615], ["O", 0.7219, 0.512, 0.9021], ["O", 0.2507, 0.8159, 0.7464], ["Ta", 0.6817, 0.0464, 0.9383], ["O", 0.5186, 0.5006, 0.8357], ["O", 0.6806, 0.3473, 0.6381], ["N", 0.7082, 0.6584, 0.7535], ["N", 0.6619, 0.1754, 0.9121], ["O", 0.5074, 0.9958, 0.7772], ["O", 0.8098, 0.4238, 0.7231], ["O", 0.0315, 0.5781, 0.7931], ["La", 0.0796, 0.5608, 0.7406], ["O", 0.0048, 0.4965, 0.6356], ["O", 0.8817, 0.9599, 0.739], ["Ta", 0.8182, 0.7764, 0.7207], ["N", 0.7029, 0.577, 0.6949], ["La", 0.4041, 0.1977, 0.7811], ["N", 0.2967, 0.9857, 0.6928], ["N", 0.2962, 0.9758, 0.9127], ["O", 0.4096, 0.0834, 0.8239], ["Ta", 0.6655, 0.4912, 0.8589], ["La", 0.2887, 0.3125, 0.8575], ["Ta", 0.0436, 0.4681, 0.825], ["La", 0.4966, 0.064, 0.8701], ["O", 0.4992, 0.5048, 0.6372], ["Ta", 0.3352, 0.4842, 0.7909], ["O", 0.9785, 0.7318, 0.7398], ["N", 0.2145, 0.6639, 0.9127], ["O", 0.6835, 0.3501, 0.9635], ["La", 0.991, 0.1165, 0.7836], ["O", 0.7854, 0.8971, 0.7979], ["N", 0.3094, 0.164, 0.963], ["N", 0.0041, 0.9972, 0.6372], ["La", 0.5074, 0.2884, 0.9289], ["O", 0.9857, 0.9107, 0.9098], ["O", 0.1798, 0.1827, 0.9134], ["O", 0.1602, 0.8399, 0.6385], ["N", 0.99, 0.3018, 0.7053], ["La", 0.0405, 0.8072, 0.8659], ["O", 0.0232, 0.0891, 0.8604], ["Ta", 0.1476, 0.0082, 0.6632], ["O", 0.8199, 0.6697, 0.636], ["Ta", 0.9783, 0.0977, 0.8983], ["La", 0.8616, 0.6765, 0.7961], ["O", 0.3777, 0.8025, 0.856], ["N", 0.1931, 0.438, 0.7631], ["La", 0.3095, 0.8358, 0.8027], ["La", 0.1414, 0.4222, 0.663], ["O", 0.4968, 0.0007, 0.6388], ["Ta", 0.5887, 0.6373, 0.6722], ["N", 0.7949, 0.6996, 0.8524], ["La", 0.6311, 0.7993, 0.837], ["La", 0.8496, 0.0306, 0.673], ["Ta", 0.1652, 0.9133, 0.7259], ["La", 0.6282, 0.8806, 0.7565], ["O", 0.3338, 0.6793, 0.9648], ["N", 0.4806, 0.2996, 0.7201], ["N", 0.8334, 0.1768, 0.9616], ["Ta", 0.3026, 0.8315, 0.9391], ["O", 0.6555, 0.8135, 0.6395], ["O", 0.0036, 0.9955, 0.9648], ["O", 0.3206, 0.6528, 0.637], ["O", 0.664, 0.0973, 0.6993], ["O", 0.1921, 0.0732, 0.7496], ["La", 0.6984, 0.1905, 0.8047], ["La", 0.2722, 0.3262, 0.7224], ["O", 0.8389, 0.6663, 0.9638], ["O", 0.3287, 0.1552, 0.6376], ["La", 0.8788, 0.4069, 0.924], ["O", 0.2524, 0.2747, 0.8051], ["N", 0.8116, 0.1621, 0.7607], ["Ta", 0.6427, 0.4555, 0.738], ["N", 0.34, 0.511, 0.8895], ["O", 0.6488, 0.0203, 0.8417], ["O", 0.8675, 0.1859, 0.637], ["La", 0.3784, 0.8203, 0.6748], ["O", 0.4897, 0.2983, 0.8757], ["La", 0.9247, 0.6063, 0.67], ["N", 0.2373, 0.5099, 0.8301], ["O", 0.3994, 0.5415, 0.6893], ["N", 0.4943, 0.9806, 0.9603], ["La", 0.2479, 0.4604, 0.9357]]}, "definitions": "The barrier for holes is the channel's valence edge less the insulator's, and that for electrons is the insulator's conduction edge less the channel's. By our own rule, the glass's valence edge passes over one filled level for every 20 anions, which in oxides usually puts it 0.2 to 0.7 eV under the highest, and with nitrogen can put it further. Its conduction edge passes over up to as many empty levels that are spread over fewer than ten atoms.", "run_times": ["r²SCAN and HSE06 on the channel's crystal (8 atoms): 8 s on 16 vCPUs (Intel Xeon).", "melt, quench and vibrations of the glass with PET-MAD, 6 runs (93 atoms): 673 to 1,514 s each on 4 vCPUs (AMD EPYC, Intel Xeon).", "r²SCAN relaxation of the glass in the DFT code, 6 runs (93 atoms): 233 to 948 s each on 16 vCPUs (Intel Xeon).", "levels of the glass in the DFT code, once with HSE06 and twice with dielectric-dependent PBE0, 6 runs (93 atoms): 423 to 927 s each on 16 vCPUs (Intel Xeon).", "melt and quench of the insulator on the channel with PET-MAD, 10 runs (271 atoms): 993 to 2,870 s each on 16 vCPUs (AMD EPYC).", "r²SCAN relaxation of the stack in the DFT code, 10 runs (367 atoms): 257 to 875 s each on 16 vCPUs (Intel Xeon)."]}